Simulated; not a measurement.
{"formula": "CaCd2P2", "space_group": "P-3m1", "property": "surface energy and band edges", "of": {"face": "(1 0 -1 1)", "termination": "Cd, with P at 0.70 Å beneath it as cut"}, "method": {"name": "r²SCAN on a slab, with HSE06 for the band edges that are marked so", "program": "dft", "known_error": "In our tests on ten faces, ionisation energies were on average 0.4 eV off in HSE06 and 0.8 in r²SCAN, and up to 1.1 and 1.7 too low (MgO), and seven faces' affinities 0.3 and 0.4 eV off on average, and up to 0.9 and 1.2; the surface energy is untested."}, "notes": ["The slab is bare and stoichiometric. A learned potential (PET-OMat) chose its cut and starting positions, from which r²SCAN relaxed it, with its middle held. A reconstruction may have been missed.", "The remaining notes are on the crystal's structure and ground state.", "The gap in r²SCAN is typically 20 to 30% too narrow, by our tests."], "structure": {"cell": {"a": 4.288, "c": 7.043}, "sites": [["Ca", "1a", 0, 0, 0], ["Cd", "2d", "1/3", "2/3", 0.3617], ["P", "2d", "1/3", "2/3", 0.7592]], "relaxed_in": "r²SCAN", "starting_structure": "a measured one from the Crystallography Open Database", "slab": {"atoms": 35, "thickness_A": 23.0, "surface_cell": {"a": 4.29, "b": 8.25, "gamma": 74.9}}}, "values": {"surface_energy_J_per_m2": 0.54, "ionisation_energy_eV": 4.1, "electron_affinity_eV": 2.76, "ionisation_energy_hse06_eV": 4.25, "electron_affinity_hse06_eV": 2.65, "gap_at_face_eV": 1.34, "tensile_surface_stress_averaged_over_directions_N_per_m": 0.7, "outer_atoms_move_out_from_slab_middle_A": {"Cd": -0.41}}, "ground_state": {"method": "r²SCAN", "program": "dft", "energy_above_hull_meV_per_atom": 0, "magnetic_order": "none"}, "notes_on_the_results": {"notes": ["The cut breaks 5.9 Ca–P (3.00 Å) and 5.9 Cd–P (2.62 Å) bonds per nm², besides 2.9 Cd–Cd (3.15 Å) contacts, for the two new faces together."]}, "run_times": {"this_property": ["The learned potential PET-OMat, first guess at the structure, which DFT may not use (5 atoms): 12 s on 4 vCPUs (AMD EPYC).", "The learned potential PET-OMat, screening and relaxations of candidate slabs, 3 runs (at most 128 atoms): from 37 s (1 face) to 4.4 min (12 faces) on 16 vCPUs (AMD EPYC), summing to 6.7 min.", "r²SCAN relaxation in a fixed cell, 2 runs (16 k-points, cell with vacuum): 6 s (15 atoms, 2 steps) and 12 s (10 atoms, 4 steps) on 4 vCPUs.", "r²SCAN relaxation in a fixed cell, 4 runs (cell with vacuum): from 17 s (25 atoms, 8 k-points, 4 steps) to 36 s (60 atoms, 6 k-points, 4 steps) on 16 vCPUs (AMD EPYC), summing to 99 s.", "r²SCAN single point, 8 runs: from 4 s (10 atoms, 25 k-points, cell with vacuum) to 37 s (40 atoms, 4 k-points, cell with vacuum) on 4 vCPUs, summing to 97 s.", "r²SCAN single point, 4 runs (cell with vacuum): from 12 s (25 atoms, 15 k-points) to 23 s (60 atoms, 9 k-points) on 16 vCPUs (AMD EPYC), summing to 72 s.", "r²SCAN single point with band energies, 3 runs: from 3 s (5 atoms, 75 k-points, bands at 1 k-point) to 10 s (15 atoms, 25 k-points, bands at 16 k-points, cell with vacuum) on 4 vCPUs, summing to 20 s.", "r²SCAN single point with band energies, 2 runs (cell with vacuum): 56 s (60 atoms, 9 k-points, bands at 16 k-points) and 66 s (35 atoms, 15 k-points, bands at 35 k-points) on 16 vCPUs (AMD EPYC).", "HSE06 single point with band energies (5 atoms, 196 k-points, bands at 1 k-point): 24 s on 16 vCPUs (AMD EPYC).", "HSE06 single point, 3 runs (cell with vacuum): from 9 s (10 atoms, 9 k-points) to 67 s (40 atoms, 4 k-points) on 16 vCPUs (AMD EPYC), summing to 1.7 min.", "Together these used 3.8 vCPU-hours.", "These runs were for 3 cuts of its faces together."]}}